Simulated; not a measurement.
{"formula": "PtSnSe4", "space_group": "P2/m", "property": "Seebeck coefficient against doping and temperature", "of": {"carriers": "holes"}, "method": {"name": "Boltzmann equation at a constant relaxation time, on r²SCAN's bands with spin–orbit coupling and without rVV10", "program": "The DFT code and BoltzTraP2 26.3.1", "known_error": "In our tests on 18 doped crystals with gaps under 1 eV in r²SCAN, it missed 76 measured coefficients by 24 μV/K in the median, and nine in ten by under 100."}, "notes": ["BoltzTraP2 interpolated the bands from 613 k-points that symmetry leaves distinct, and misses further points near the edges by about 1 meV.", "Each mass is that of one parabolic band with as many holes and the same conductivity or Seebeck coefficient. Those are of the holes alone, and count the undoped crystal's own among them.", "The values without an axis are for grains of all orientations side by side. In so low a symmetry the axes are the conductivity's principal ones, which are found anew at each doping and temperature.", "While one sign of carrier conducts, the coefficient depends on how the relaxation time changes with energy, and not on its length. The second set of values has scattering in proportion to the density of states, which in doped crystals missed measurements by more, nearly always falling short, and sometimes had the wrong sign.", "The highest power factor is sought among the dopings of 10¹⁷ to 10²¹ per cm³ that give the coefficient the carriers' own sign, and leave the Fermi level within 0.5 eV of the gap.", "Doping only moves the Fermi level in the static crystal's bands, which is crude at 10²¹ per cm³. Phonon drag and polarons are left out, and whether the crystal can be so doped or so heated isn't calculated."], "caution": "Some of these results are doubtful; see the notes after them.", "structure": {"cell": {"a": 6.519, "b": 3.78, "c": 5.784, "beta": 91.2}, "sites": [["Pt", "1a", 0, 0, 0], ["Sn", "1e", 0.5, 0.5, 0], ["Se", "2m", 0.3171, 0, 0.2601], ["Se", "2n", 0.1432, 0.5, 0.763]], "relaxed_in": "r²SCAN+rVV10", "starting_structure": "a calculated one from the Open Quantum Materials Database"}, "values": {"net_doping_per_cm3": [1e+18, 1e+19, 1e+20, 1e+21], "seebeck_coefficient_microvolt_per_K": {"300 K": [446, 252, 94, 25], "600 K": [300, 340, 164, 56], "900 K": [10, 186, 214, 88]}, "seebeck_coefficient_with_scattering_by_density_of_states_microvolt_per_K": {"300 K": [394, 203, 54, -9], "600 K": [419, 284, 106, -8], "900 K": [258, 272, 146, 6]}, "seebeck_coefficient_by_axis_microvolt_per_K": {"best conducting": {"300 K": [440, 246, 87, 15], "600 K": [350, 330, 153, 36], "900 K": [80, 219, 197, 61]}, "second": {"300 K": [447, 253, 91, 46], "600 K": [118, 329, 218, 93], "900 K": [-203, 235, 279, 133]}, "third": {"300 K": [496, 301, 130, 10], "600 K": [287, 399, 155, 33], "900 K": [36, 13, 193, 67]}}, "conductivity_over_relaxation_time_1e18_per_ohm_m_s": {"300 K": [0.062, 0.6, 5.3, 30], "600 K": [0.085, 0.52, 4.7, 28], "900 K": [0.62, 0.77, 4.2, 27]}, "conductivity_over_relaxation_time_by_axis_1e18_per_ohm_m_s": {"best conducting": {"300 K": [0.14, 1.4, 11, 49], "600 K": [0.17, 1.1, 9.7, 46], "900 K": [1.1, 1.4, 8.0, 42]}, "second": {"300 K": [0.028, 0.27, 2.4, 30], "600 K": [0.045, 0.23, 2.5, 30], "900 K": [0.41, 0.44, 2.7, 29]}, "third": {"300 K": [0.016, 0.17, 2.2, 10], "600 K": [0.037, 0.22, 2.1, 9.6], "900 K": [0.36, 0.41, 1.7, 9.0]}}, "undoped_seebeck_coefficient_microvolt_per_K": {"300 K": 99, "600 K": 15, "900 K": -16}, "undoped_seebeck_coefficient_with_scattering_by_density_of_states_microvolt_per_K": {"300 K": 727, "600 K": 388, "900 K": 252}, "undoped_seebeck_coefficient_by_axis_microvolt_per_K": {"best conducting": {"300 K": 313, "600 K": 125, "900 K": 57}, "second": {"300 K": -313, "600 K": -239, "900 K": -226}, "third": {"300 K": -279, "600 K": -55, "900 K": 7}}, "undoped_conductivity_over_relaxation_time_1e18_per_ohm_m_s": {"300 K": 0.00013, "600 K": 0.064, "900 K": 0.61}, "undoped_conductivity_over_relaxation_time_by_axis_1e18_per_ohm_m_s": {"best conducting": {"300 K": 0.00026, "600 K": 0.12, "900 K": 1.1}, "second": {"300 K": 9e-05, "600 K": 0.043, "900 K": 0.41}, "third": {"300 K": 5.1e-05, "600 K": 0.03, "900 K": 0.35}}, "undoped_carriers_of_each_sign_per_cm3": {"300 K": 1300000000000000.0, "600 K": 7e+17, "900 K": 7.7e+18}, "fermi_level_below_the_valence_band_top_eV": {"300 K": [-0.07, -0.01, 0.09, 0.36], "600 K": [-0.19, -0.08, 0.07, 0.34], "900 K": [-0.19, -0.15, 0.02, 0.31]}, "conductivity_mass_in_electron_masses": {"300 K": [0.46, 0.47, 0.54, 0.95], "600 K": [0.54, 0.54, 0.59, 0.99], "900 K": [0.64, 0.64, 0.68, 1.1]}, "seebeck_mass_in_electron_masses": {"300 K": [0.69, 0.69, 0.72, 0.83], "600 K": [0.72, 0.73, 0.75, 0.94], "900 K": [0.78, 0.79, 0.81, 1.0]}, "highest_power_factor_over_relaxation_time_1e10_W_per_m_K2_s": {"300 K": 5.0, "600 K": 13, "900 K": 22}, "doping_at_that_power_factor_per_cm3": {"300 K": 4e+19, "600 K": 1e+20, "900 K": 3e+20}, "seebeck_coefficient_at_that_power_factor_microvolt_per_K": {"300 K": 143, "600 K": 142, "900 K": 140}, "gap_of_these_bands_eV": 0.53}, "ground_state": {"method": "r²SCAN+rVV10", "program": "dft", "energy_above_hull_meV_per_atom": 13, "magnetic_order": "none"}, "notes_on_the_results": {"notes": ["The undoped crystal's own electrons and holes change the coefficient by 10 μV/K or more up to 10¹⁸ per cm³ at 600 K and up to 10¹⁹ at 900 K, and the second set's often at heavier doping and lower temperature too. Those values hang on the gap, and on giving electrons and holes the same relaxation time. r²SCAN usually makes a gap too narrow. HSE06 gives these bands a gap of 0.86 eV.", "The bands have a gap of 0.53 eV, against a gap of 0.55 eV without spin–orbit coupling.", "Within 0.3 eV of their top, the valence bands have maxima at Γ (one valley).", "The undoped values hang on the gap, and the coefficient above all on the assumption that electrons and holes have the same relaxation time. At 900 K the two sets disagree even in its sign, so the bands alone don't settle it. At 300 K they hold only for a perfect crystal, since a real one's defects can outnumber so few carriers. At 300 K the coefficient can be tens of μV/K off, since the sums count no state over 18 kT from the Fermi level.", "The remaining notes are on the crystal's structure and ground state.", "The crystal's relaxation moved far from the starting structure.", "The crystal lies 13 meV per atom above another structure of this formula, one from our own calculations in space group P-1.", "At its size, the gap in r²SCAN+rVV10 is typically 20 to 40% too narrow, by our tests, and can be under half the real one."]}, "run_times": {"this_property": ["r²SCAN single point, 2 runs (6 atoms): 7 s (60 k-points) and 14 s (280 k-points) on 4 vCPUs (AMD EPYC).", "r²SCAN single point with band energies (6 atoms, 168 k-points, bands at 223 k-points): 7 s on 16 vCPUs (AMD EPYC).", "r²SCAN single point with band energies, 3 runs (6 atoms, 168 k-points): from 11 s (bands at 45 k-points) to 12 s (bands at 17 k-points) on 4 vCPUs (AMD EPYC), summing to 34 s.", "r²SCAN+SOC single point with band energies, 3 runs (6 atoms, 144 k-points): from 21 s (bands at 84 k-points) to 41 s (bands at 305 k-points) on 16 vCPUs (Intel Xeon), summing to 1.7 min.", "BoltzTraP2, band interpolation and Boltzmann transport (6 atoms, 7 bands, 613 irreducible k-points): 7 s on 4 vCPUs (Intel Xeon).", "BoltzTraP2, band interpolation and search for valleys (6 atoms, 7 bands, 613 irreducible k-points): 5 s on 4 vCPUs (Intel Xeon).", "Together these used 33 vCPU-minutes."]}}